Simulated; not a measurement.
{"title": "A matched pair for the selective deposition of HfO₂: HfCl₄, with benzotriazole as the inhibitor, on Cu(111) and on HfO₂", "precursor": "HfCl₄ [hafnium tetrachloride]", "inhibitor": "benzotriazole", "co-reactant": "H₂O [water]", "series": ["Selective deposition: HfCl₄ [hafnium tetrachloride], after each inhibitor, on two surfaces. The first is bare Cu(111), and the second is amorphous HfO₂ with 6.7 OH per nm²"], "method": "Plane-wave PAW DFT, on periodic slabs. Learned potentials quenched any glass and proposed the poses and paths, and r²SCAN+rVV10 refined the lowest, so it gives the structures, bond lengths and charges. The other functionals' energies are single points on those structures, with hybrids only where the slab has a gap. A lower pose or path may exist, and only a few sorts of first reaction were searched. On a layer those were up to three sorts at what is left of the surface, and one attack on the inhibitor.", "known_errors": "Such calculations failed our test of whether they predict a measured selectivity. A kinetic rule, which we fixed beforehand, turned their energies into a call of growth on one surface, on the other, or with no selectivity. It was right for 22 of 50 published cases (44%), where always saying “no selectivity” is right for 25. Of the 25 selective cases it got 6 and had 3 backwards, and it called 9 of the other 25 selective. Where all the functionals agreed it was right for 19 of 38. On 24 further cases it got 11, as does that same guess. This tests the slabs, the energies and that rule together, and says nothing of any one energy's accuracy. The simpler comparisons of rates that are given here weren't tested themselves, and neither they nor the methods' agreement should be read as a forecast of whether or where a film grows. Each surface is one small, ideal patch, which is taken to stay as it is. A rate is that of the most reactive site that was found, however scarce, so a face with few such sites can seem as reactive as one with many. Steps, grain boundaries, dirt, later reactions, the precursor's decomposition in the gas and the growth of nuclei are left out, so a ratio of first steps' rates isn't a film's selectivity. This method's transition states missed our check against measurements: r²SCAN+rVV10 put 18 of 19, mostly of small molecules on silicon and metals, lower against the gas than experiments do, and was off by 0.38 eV on average (76% of their mean size, or 3.7 decades in a rate at 250 °C), and rev-vdW-DF2 by 0.30 eV (59%). A second check judged r²SCAN+rVV10's mean errors by pass marks that we fixed beforehand. Its measurements are mostly of small molecules, and its desorptions mostly of weakly bound ones, near 200 K. The 55 free-energy barriers to desorption from metals were 22% off, mostly too high, which passes, but is no better than guessing one value for all (rev-vdW-DF2 was 30% off, mostly too low, and misses). Without Au and Ag r²SCAN+rVV10's error is 32%, which would miss. The 31 on bare oxides and graphite were 18% off, which passes (rev-vdW-DF2 was 29% off, and misses). The 20 prefactors of desorption were 1.5 decades off, mostly too high, which only just passes, but is no better than guessing one value for all. The 16 free-energy barriers to a first reaction on metals were 26% off, mostly too low, which misses (rev-vdW-DF2 was 26% off, mostly too low, and misses). The 14 free-energy barriers to a layer's decomposition on metals were 51% off, mostly too high, which misses, and is no better than guessing one value for all (rev-vdW-DF2 was 50% off, and misses). The worst was four times too high, in a perfect layer that left its fragments no free site, and 3 more layers gave no value. The 10 chances that a precursor reacts at a collision were 4.2 decades off, too high in 8, which misses, and is no better than guessing one value for all (rev-vdW-DF2 was 4.0 decades off, too high in 8, and misses). About half of those references are our estimates from the dose that saturates a face, whereas the calculation is for its best site. The 12 chances that H₂ or CH₄ reacts at a collision with a metal were 1.6 decades off, too high in 12, which passes (rev-vdW-DF2 was 1.0 decades off, too high in 10, and passes). The 43 full layers' densities were 27% off, which misses. On metals the outcome was right for 42 of 43 molecules that react on heating, and 18 of 27 that leave whole, which misses. Another 5 of its slowest cases hadn't ended. No rate was checked for a precursor of Mo, Ru or Hf, on a native oxide, or for any precursor on a layer.", "definitions": "Energies are electronic ones, in eV, with no zero-point term. A binding energy, a top and a reaction energy count from the surface and the molecule apart, and are negative where they lie lower. A reaction's top is its highest saddle, or what stands in for one, and its products may lie higher still. Its barrier is that top above the whole molecule's bound state, as it's given. No barrier was searched between that state and the gas or a path's start, so the desorption barrier is taken as the binding's size. A reaction's values are those of the site where its path was followed, and its product may lie lower at another. A table of the fastest reaction's rates takes each method's own fastest at each temperature. But on a layer each reaction's way in from the gas was followed too, and gives the top where it's the harder step. A layer's loss counts from the intact layer, with any co-reactant apart. It's that of one of the better-held molecules, so a weaker one may go sooner, and the last ones later. A method that has no value for it is given r²SCAN+rVV10's in the fates. Those and the uptakes are a freshly dosed layer's, before any co-reactant. A star marks what is bound to the surface, and ·H a molecule or ligand that has taken up a hydrogen.", "rates": {"about": "Rates are by transition-state theory, from each named method's energies on r²SCAN+rVV10's structures, with a value for each temperature. The spread is the range of the methods' logarithms. rev-vdW-DF2 and optB88-vdW are close kin, so their agreement shows little. Gases are ideal, with their translation, rigid rotation, symmetry number and spin. Calculated vibrations are r²SCAN+rVV10's harmonic ones, of the whole molecule and of the surface's light atoms that it engages. A small imaginary one counts as real, and any under 50 cm⁻¹ is raised to that. Vibrations from the clean face are r²SCAN+rVV10's harmonic ones for the same sort of state without the inhibitor, so they leave out any entropy that crowding takes. Estimated vibrations come from a rule of ours, which turns a gas's rigid motions into soft vibrations and is fitted to calculated ones, so their prefactors are only typical ones. On 919 calculated states, most of them outside that fit, it misses the free energy's thermal part by 12% on average (about 13-fold in a rate at 280 °C), and by far more with bulky ligands, so it's shifted to match a like calculated state where there is one. Every site is taken to cover 0.2 nm², to match the calculated one, to ignore its neighbours and to trap each molecule that strikes it while it's empty. Desorption follows from that by detailed balance. “At once” marks a constant over kT/h, about 10¹³ s⁻¹, where this theory fails and no spread is given. A reaction's rate is how fast an unreacted site is converted for good, if that were its only reaction. A product can fall back until its by-product leaves, or until a further step uses it up, which is assumed to take a second. Only the time that a site spends unreacted is counted, so a rate can exceed that step's. A layer's group that leaves as a molecule counts as lost only once it's in the gas. An H atom that splits off an arriving molecule on a metal is assumed not to return. The rate includes the wait for a molecule, so it can't exceed the collisions, and methods that all reach that limit may still differ on the barrier. Tunnelling, other conformers and a weakly bound molecule's free gliding are left out, so the spread isn't the whole error. These are single steps on an ideal face, and not rates of growth.", "celsius": [150, 250, 350], "pressures_Pa": {"precursor": 10, "inhibitor": 100, "co-reactant": 100}}, "surfaces": {"Cu(111)": {"is": "bare Cu(111)", "work_function_eV": {"r²SCAN+rVV10": 4.93}}, "HfO₂": {"is": "amorphous HfO₂ with 6.7 OH per nm²", "note": "This is one patch of 1.2 nm² of one glass, whose sites differ from each other and from other patches'.", "slab's_band_edges_from_the_vacuum_eV": {"r²SCAN+rVV10": {"highest_filled": -5.69, "lowest_empty": -1.4}, "HSE06-D3(BJ)": {"highest_filled": -6.39, "lowest_empty": -1.07}}}}, "precursor_on_the_clean_surfaces": {"Cu(111)": {"cell": "0.88 nm², 64 atoms before the gas, 4×4 k-points and 510 eV", "whole_molecule": {"held_by": "4 bonds between its Hf and the face's Cu and 3 bonds between its Cl and the face's Cu", "shortest_distances_Å": {"its Hf to the face's Cu": 2.51, "its Cl to the face's Cu": 2.43}, "its_most_stretched_bond": "Hf–Cl, by 8%", "bader_charge_of_the_bound_molecule_e": -0.3, "binding_energy_eV": {"r²SCAN+rVV10": -1.24, "rev-vdW-DF2": -0.72, "optB88-vdW": -0.78, "spread": "0.52 eV (42%)"}, "vibrations": "calculated", "desorption": {"log10_prefactor_per_second_at_250_C": 16.5, "log10_rate_constant_per_second": {"r²SCAN+rVV10": [3.0, 5.6, 7.4], "rev-vdW-DF2": [9.2, 10.6, 11.6], "optB88-vdW": [8.5, 10.1, 11.1], "spread": [6.2, 5.0, 4.2]}}}, "fastest_reaction_by_r²SCAN+rVV10_at_250_C": {"equation": "HfCl₄ → HfCl₃* + Cl*", "doubts": ["Some of these results are doubtful; see the notes after them."], "sort": "scission of its Hf–Cl bond", "lengths_at_its_top_Å": {"Hf–Cl, parting": 2.95}, "bader_charge_of_the_gas's_atoms_at_its_end_e": -0.21, "reaction_energy_eV": {"r²SCAN+rVV10": -1.19, "rev-vdW-DF2": -0.71, "optB88-vdW": -0.77, "spread": "0.48 eV (40%)"}, "vibrations": "calculated", "log10_prefactor_per_second_at_250_C": 12.8, "notes_on_the_results": {"doubts": ["By r²SCAN+rVV10 at 250 °C its product mostly falls back, so its rate rests on the assumed further step, and would be higher if that is quicker, as when its parts move apart on the metal or one of them desorbs."]}}}, "HfO₂": {"whole_molecule": {"held_by": "2 bonds between its Hf and the face's O, 1 bond between its Cl and the face's Hf and 2 hydrogen bonds between its Cl and the face's H", "shortest_distances_Å": {"its Hf to the face's O": 2.13, "its Cl to the face's Hf": 2.75, "its Cl to the face's H": 2.24}, "its_most_stretched_bond": "Hf–Cl, by 9%", "bader_charge_of_the_bound_molecule_e": -0.12, "binding_energy_eV": {"r²SCAN+rVV10": -2.85, "rev-vdW-DF2": -2.36, "optB88-vdW": -2.59, "HSE06-D3(BJ)": -3.03, "ωB97M-V": -3.01, "spread": "0.67 eV (24%)"}, "vibrations": "calculated", "desorption": {"log10_prefactor_per_second_at_250_C": 17.6, "log10_rate_constant_per_second": {"r²SCAN+rVV10": [-15.0, -8.7, -4.5], "rev-vdW-DF2": [-9.2, -4.1, -0.6], "optB88-vdW": [-11.9, -6.3, -2.5], "HSE06-D3(BJ)": [-17.2, -10.5, -6.0], "ωB97M-V": [-16.9, -10.3, -5.9], "spread": [8.0, 6.4, 5.4]}}}, "fastest_reaction_by_r²SCAN+rVV10_at_250_C": {"equation": "O–H* + HfCl₄ → O–HfCl₃* + HCl", "sort": "exchange of its Cl with the face's O–H", "lengths_at_its_top_Å": {"O–H, parting": 1.39, "H–Cl, forming": 1.43, "Hf–O, forming": 1.88}, "reaction_energy_with_the_by_product_in_the_gas_eV": {"r²SCAN+rVV10": -1.53, "rev-vdW-DF2": -1.23, "optB88-vdW": -1.38, "HSE06-D3(BJ)": -1.68, "ωB97M-V": -1.65, "spread": "0.45 eV (29%)"}, "desorption_barrier_of_the_by_product_eV": {"r²SCAN+rVV10": 0.39, "rev-vdW-DF2": 0.37, "optB88-vdW": 0.41, "HSE06-D3(BJ)": 0.42, "ωB97M-V": 0.34, "spread": "0.08 eV (21%)"}, "vibrations": "calculated", "log10_prefactor_per_second_at_250_C": 12.5}, "other_reactions": [{"equation": "HfCl₄ → HfCl₃* + Cl*", "r²SCAN+rVV10": {"reaction_energy_eV": -2.65}, "notes_on_the_results": {"doubts": ["At 250 °C its product mostly falls back."]}}]}}, "inhibitor_on_the_clean_surfaces": {"Cu(111)": {"cell": "0.88 nm², 64 atoms before the gas, 4×4 k-points and 510 eV", "whole_molecule": {"held_by": "2 bonds between its N and the face's Cu", "shortest_distances_Å": {"its N to the face's Cu": 2.09}, "bader_charge_of_the_bound_molecule_e": -0.05, "binding_energy_eV": {"r²SCAN+rVV10": -1.11, "rev-vdW-DF2": -0.79, "optB88-vdW": -0.88, "spread": "0.32 eV (29%)"}, "vibrations": "calculated", "desorption": {"log10_prefactor_per_second_at_250_C": 17.4, "log10_rate_constant_per_second": {"r²SCAN+rVV10": [5.4, 7.7, 9.2], "rev-vdW-DF2": [9.1, 10.7, 11.8], "optB88-vdW": [8.2, 10.0, 11.1], "spread": [3.7, 3.0, 2.6]}}}, "fastest_reaction_by_r²SCAN+rVV10_at_250_C": {"equation": "benzotriazole → C₆H₄N₃* + H*, by N–H scission", "doubts": ["Some of these results are doubtful; see the notes after them."], "sort": "scission of its N–H bond", "lengths_at_its_top_Å": {"N–H, parting": 1.43}, "bader_charge_of_the_gas's_atoms_at_its_end_e": -0.9, "reaction_energy_eV": {"r²SCAN+rVV10": -1.35, "rev-vdW-DF2": -0.89, "optB88-vdW": -0.95, "spread": "0.46 eV (34%)"}, "vibrations": "calculated", "log10_prefactor_per_second_at_250_C": 13.1, "notes_on_the_results": {"doubts": ["By r²SCAN+rVV10 at 250 °C its H could return within a second, so its rate holds only if that H is carried off."]}}, "other_reactions": [{"equation": "benzotriazole → C₆H₅N₃*, with its ring open", "r²SCAN+rVV10": {"reaction_energy_eV": -0.84}, "notes_on_the_results": {"doubts": ["At 250 °C its product mostly falls back."]}}, {"equation": "benzotriazole → C₆H₄N₃* + H*, by C–H scission", "r²SCAN+rVV10": {"reaction_energy_eV": -0.78}}]}, "HfO₂": {"whole_molecule": {"held_by": "1 bond between its N and the face's Hf, 1 hydrogen bond between its N and the face's H and 1 hydrogen bond between its H and the face's O", "shortest_distances_Å": {"its N to the face's Hf": 2.47, "its N to the face's H": 1.94, "its H to the face's O": 2.02}, "bader_charge_of_the_bound_molecule_e": 0.05, "binding_energy_eV": {"r²SCAN+rVV10": -1.6, "rev-vdW-DF2": -1.4, "optB88-vdW": -1.62, "HSE06-D3(BJ)": -1.71, "ωB97M-V": -1.63, "spread": "0.31 eV (19%)"}, "vibrations": "calculated", "desorption": {"log10_prefactor_per_second_at_250_C": 18.5, "log10_rate_constant_per_second": {"r²SCAN+rVV10": [0.7, 4.1, 6.4], "rev-vdW-DF2": [3.2, 6.1, 8.1], "optB88-vdW": [0.5, 4.0, 6.3], "HSE06-D3(BJ)": [-0.6, 3.1, 5.5], "ωB97M-V": [0.5, 3.9, 6.2], "spread": [3.8, 3.0, 2.6]}}}, "fastest_reaction_by_r²SCAN+rVV10_at_250_C": {"equation": "benzotriazole → C₆H₄N₃* + H*, by N–H scission", "doubts": ["Some of these results are doubtful; see the notes after them."], "sort": "scission of its N–H bond", "lengths_at_its_top_Å": {"N–H, parting": 1.28, "H–O, forming": 1.2, "N–Hf, forming": 2.54}, "bader_charge_of_the_gas's_atoms_at_its_end_e": -0.11, "reaction_energy_eV": {"r²SCAN+rVV10": -1.56, "rev-vdW-DF2": -1.28, "optB88-vdW": -1.5, "HSE06-D3(BJ)": -1.65, "ωB97M-V": -1.55, "spread": "0.37 eV (24%)"}, "vibrations": "calculated", "log10_prefactor_per_second_at_250_C": 12.7, "notes_on_the_results": {"doubts": ["By r²SCAN+rVV10 at 250 °C its product mostly falls back, so its rate rests on the assumed further step, and would be higher if that is quicker."]}}, "other_reactions": [{"equation": "OH* + benzotriazole → C₆H₄N₃* + H₂O", "doubts": ["Some of these results are doubtful; see the notes after them."], "r²SCAN+rVV10": {"reaction_energy_with_the_by_product_in_the_gas_eV": 0.71}, "notes_on_the_results": {"doubts": ["At 250 °C its product mostly falls back.", "Its rate has the by-product leave before the product takes its settled form. If the two go together, the reaction may last more readily than its rate says, by up to 6.9 decades in r²SCAN+rVV10 at 250 °C.", "A path with a saddle 0.30 eV lower was passed over, for its poorer product or its other stages."]}}]}}, "inhibitor_layers": {"Cu(111)": {"form": "a layer of C₆H₄N₃ from benzotriazole, held by N–Cu bonds (benzotriazole → C₆H₄N₃* + ½ H₂)", "molecules_in_the_cell": 7, "molecules_per_nm2": 4.7, "height_Å": 6.9, "bonds_to_the_face": {"N–Cu": {"for_each_molecule": 2.4, "mean_Å": 2.02}}, "share_of_the_face_hidden_from_above": 0.97, "widest_opening_from_above_Å": 0.7, "widest_opening_with_one_missing_Å": 2.1, "energy_of_adding_the_first_eV": {"r²SCAN+rVV10": -1.03, "rev-vdW-DF2": -0.71, "optB88-vdW": -0.81, "spread": "0.32 eV (31%)"}, "loss_by_H₂O": {"equation": "C₆H₄N₃* + H₂O → benzotriazole + OH*", "doubts": ["Some of these results are doubtful; see the notes after them."], "note": "In r²SCAN+rVV10 its top is crossed far faster than this, and the rate is set by the escape of what leaves.", "reaction_energy_with_the_by_product_adsorbed_eV": {"r²SCAN+rVV10": -0.49, "rev-vdW-DF2": -0.32, "optB88-vdW": -0.36, "spread": "0.17 eV (35%)"}, "reaction_energy_with_the_by_product_in_the_gas_eV": {"r²SCAN+rVV10": 0.84, "rev-vdW-DF2": 0.78, "optB88-vdW": 1.0, "spread": "0.22 eV (26%)"}, "vibrations": "calculated", "log10_rate_per_molecule_per_second": {"r²SCAN+rVV10": [-2.0, -0.2, 1.0], "rev-vdW-DF2": [-1.4, 0.4, 1.5], "optB88-vdW": [-4.0, -1.7, -0.3], "spread": [2.6, 2.1, 1.8]}, "notes_on_the_results": {"doubts": ["This is of H₂O's binding. The face has rearranged under the bound molecule, in that 1 of its Cu–N bonds parted. The binding includes that, and no barrier to it was searched for."]}}}, "HfO₂": {"form": "a layer of C₆H₄N₃ from benzotriazole, held by N–Hf bonds, in place of some of the face's OH (benzotriazole + OH* → C₆H₄N₃* + H₂O)", "molecules_in_the_cell": 5, "molecules_per_nm2": 4.2, "height_Å": 4.6, "bonds_to_the_face": {"N–Hf": {"for_each_molecule": 2.2, "mean_Å": 2.37}}, "share_of_the_face_hidden_from_above": 0.95, "widest_opening_from_above_Å": 1.5, "widest_opening_with_one_missing_Å": 1.6, "face's_protons_left_in_the_cell": {"O–H": 3}, "energy_of_adding_the_first_eV": {"r²SCAN+rVV10": -0.5, "rev-vdW-DF2": -0.4, "optB88-vdW": -0.48, "HSE06-D3(BJ)": -0.64, "ωB97M-V": -0.46, "spread": "0.24 eV (48%)"}, "loss_by_heat": {"equation": "C₆H₄N₃* + H* → benzotriazole", "doubts": ["Some of these results are doubtful; see the notes after them."], "note": "In r²SCAN+rVV10 its top is crossed far faster than this, and the rate is set by the escape of what leaves.", "reaction_energy_with_the_by_product_adsorbed_eV": {"r²SCAN+rVV10": 0.14, "rev-vdW-DF2": 0.1, "optB88-vdW": 0.07, "HSE06-D3(BJ)": 0.14, "ωB97M-V": 0.14, "spread": "0.07 eV (50%)"}, "reaction_energy_with_the_by_product_in_the_gas_eV": {"r²SCAN+rVV10": 1.17, "rev-vdW-DF2": 1.15, "optB88-vdW": 1.45, "HSE06-D3(BJ)": 1.21, "ωB97M-V": 1.3, "spread": "0.30 eV (26%)"}, "vibrations": "calculated", "log10_rate_per_molecule_per_second": {"r²SCAN+rVV10": [3.8, 6.3, 8.0], "rev-vdW-DF2": [4.0, 6.5, 8.2], "optB88-vdW": [0.4, 3.6, 5.7], "HSE06-D3(BJ)": [3.2, 5.9, 7.6], "ωB97M-V": [2.2, 5.0, 6.9], "spread": [3.6, 2.9, 2.5]}, "notes_on_the_results": {"doubts": ["The layer is crowded, in that its weakest molecule gains 0.4 eV less than a lone one in r²SCAN+rVV10. Any one molecule's loss can relieve that, so a fast loss may only thin the layer."]}}, "loss_by_H₂O": {"equation": "C₆H₄N₃* + H₂O → benzotriazole + OH*", "doubts": ["Some of these results are doubtful; see the notes after them."], "reaction_energy_with_the_by_product_in_the_gas_eV": {"r²SCAN+rVV10": 0.21, "rev-vdW-DF2": 0.16, "optB88-vdW": 0.34, "HSE06-D3(BJ)": 0.28, "ωB97M-V": 0.3, "spread": "0.18 eV (86%)"}, "vibrations": "calculated", "log10_rate_per_molecule_per_second": {"r²SCAN+rVV10": [3.9, 5.2, 5.4], "rev-vdW-DF2": [5.3, 5.4, 5.5], "optB88-vdW": [3.1, 4.1, 4.5], "HSE06-D3(BJ)": [3.9, 4.6, 5.0], "ωB97M-V": [2.9, 4.4, 4.8], "spread": [2.4, 1.3, 1.0]}, "notes_on_the_results": {"doubts": ["The layer is crowded, in that its weakest molecule gains 0.4 eV less than a lone one in r²SCAN+rVV10. Any one molecule's loss can relieve that, so a fast loss may only thin the layer."]}}}}, "precursor_on_a_full_layer": {"Cu(111)": {"cell": "1.48 nm², with 199 atoms in the slab and its layer, 2×2 k-points and a cutoff of 510 eV", "not_searched": ["The products of an attack at the N that anchors the inhibitor, with a ligand going to the face's Cu didn't keep their bonds as DFT relaxed them."], "whole_molecule": {"held_by": "no bond or hydrogen bond, going by distances", "shortest_distances_Å": {"its Hf to an inhibitor's H": 3.4}, "height_of_its_Hf_above_the_undisturbed_layer's_highest_heavy_atom_Å": 3.3, "bader_charge_of_the_bound_molecule_e": 0.01, "binding_energy_eV": {"r²SCAN+rVV10": -0.34, "rev-vdW-DF2": -0.28, "optB88-vdW": -0.44, "spread": "0.16 eV (47%)"}, "vibrations": "estimated", "desorption": {"log10_rate_constant_per_second": {"r²SCAN+rVV10": ["at once", "at once", "at once"], "rev-vdW-DF2": ["at once", "at once", "at once"], "optB88-vdW": [12.6, "at once", "at once"]}}}}}, "precursor_on_a_layer_with_one_molecule_missing": {"Cu(111)": {"cell": "1.48 nm², with 186 atoms in the slab and its layer, 2×2 k-points and a cutoff of 510 eV", "doubts": ["Some of these results are doubtful; see the notes after them."], "not_searched": ["The products of an attack at the N that anchors the inhibitor, with a ligand going to the face's Cu didn't keep their bonds as DFT relaxed them."], "whole_molecule": {"held_by": "bonding of its Hf to an inhibitor's N and bonding of its Cl to the face's Cu", "shortest_distances_Å": {"its Cl to the face's Cu": 2.54, "its Hf to an inhibitor's N": 2.25}, "height_of_its_Hf_above_the_undisturbed_layer's_highest_heavy_atom_Å": -2.2, "bader_charge_of_the_bound_molecule_e": -0.06, "binding_energy_eV": {"r²SCAN+rVV10": -1.59, "rev-vdW-DF2": -1.07, "optB88-vdW": -1.32, "spread": "0.52 eV (33%)"}, "vibrations": "estimated", "desorption": {"log10_prefactor_per_second_at_250_C": 16.8, "log10_rate_constant_per_second": {"r²SCAN+rVV10": [-1.4, 2.1, 4.5], "rev-vdW-DF2": [4.8, 7.1, 8.7], "optB88-vdW": [1.9, 4.8, 6.7], "spread": [6.2, 5.0, 4.2]}}}, "fastest_reaction_by_r²SCAN+rVV10_at_250_C": {"equation": "HfCl₄ → HfCl₃* + Cl*", "doubts": ["Some of these results are doubtful; see the notes after them."], "sort": "scission of its Hf–Cl bond", "lengths_at_its_top_Å": {"Hf–Cl, parting": 3.44}, "reaction_energy_eV": {"r²SCAN+rVV10": -0.4, "rev-vdW-DF2": -0.01, "optB88-vdW": -0.27, "spread": "0.39 eV (98%)"}, "vibrations": "from the clean face and estimated", "log10_prefactor_per_second_at_250_C": 13.1, "notes_on_the_results": {"doubts": ["By r²SCAN+rVV10 at 250 °C its product mostly falls back, so its rate rests on the assumed further step, and would be higher if that is quicker, as when its parts move apart on the metal or one of them desorbs.", "The search moved inhibitors by up to 2.5 Å across the face, and the energies include that. No barrier to those moves was calculated, so the layer may block more than this shows."]}}, "notes_on_the_results": {"doubts": ["The search moved inhibitors by up to 3.2 Å across the face, and the energies include that. No barrier to those moves was calculated, so the layer may block more than this shows."]}}, "HfO₂": {"note": "These take the layer as given, though r²SCAN+rVV10 doesn't show it to stay at 150 or 250 or 350 °C.", "doubts": ["Some of these results are doubtful; see the notes after them."], "not_searched": ["The products of an attack at the N that anchors the inhibitor, with a ligand going to the face's Hf didn't keep their bonds as DFT relaxed them."], "whole_molecule": {"held_by": "bonding of its Hf to an inhibitor's N and bonding of its Cl to the face's Hf", "shortest_distances_Å": {"its Cl to the face's Hf": 2.85, "its Hf to an inhibitor's N": 2.29}, "height_of_its_Hf_above_the_undisturbed_layer's_highest_heavy_atom_Å": -1.4, "bader_charge_of_the_bound_molecule_e": -0.09, "binding_energy_eV": {"r²SCAN+rVV10": -1.13, "rev-vdW-DF2": -0.88, "optB88-vdW": -1.17, "HSE06-D3(BJ)": -1.13, "ωB97M-V": -1.3, "spread": "0.42 eV (37%)"}, "vibrations": "estimated", "desorption": {"log10_prefactor_per_second_at_250_C": 18.8, "log10_rate_constant_per_second": {"r²SCAN+rVV10": [5.7, 8.2, 9.9], "rev-vdW-DF2": [8.7, 10.6, 11.9], "optB88-vdW": [5.3, 7.9, 9.6], "HSE06-D3(BJ)": [5.8, 8.3, 10.0], "ωB97M-V": [3.7, 6.6, 8.5], "spread": [5.0, 4.0, 3.4]}}}, "fastest_reaction_by_r²SCAN+rVV10_at_250_C": {"equation": "O–H* + HfCl₄ → O–HfCl₃* + HCl", "doubts": ["Some of these results are doubtful; see the notes after them."], "sort": "exchange of its Cl with the face's O–H", "lengths_at_its_top_Å": {"O–H, parting": 1.55, "H–Cl, forming": 1.37, "Hf–O, forming": 1.97}, "reaction_energy_with_the_by_product_in_the_gas_eV": {"r²SCAN+rVV10": -0.59, "rev-vdW-DF2": -0.31, "optB88-vdW": -0.6, "HSE06-D3(BJ)": -0.76, "ωB97M-V": -0.91, "spread": "0.60 eV (102%)"}, "vibrations": "calculated and from the clean face and estimated", "log10_prefactor_per_second_at_250_C": 13.1, "notes_on_the_results": {"doubts": ["Its saddle wasn't followed down to the reactants and the products.", "In the learned potential its products didn't keep the equation's bonds while they lay together on the surface, so only their energy apart is given.", "Other bonds changed too, or an inhibitor was pushed up, and the energies include that."]}}, "notes_on_the_results": {"doubts": ["The whole precursor also has a lower state between the inhibitors. In r²SCAN+rVV10 it lies at -1.56 eV from the gas, and a held structure on that way in at -0.74. The rates don't wait in it, and so may be too high where it's cool."]}}}, "comparison": {"about": "These are calculated steps on ideal slabs, and no forecast of whether or where a film grows, even where the methods agree. A rule that we built on such steps called 22 of 50 published cases of selective deposition rightly (44%), where always saying “no selectivity” gets 25. What follows comes from the same states as the rates above. The precursor's uptake is how often an empty site gains it for at least a second. Where the bound molecule stays that long, every collision is assumed to count, less any that a calculated saddle before that state turns back. Otherwise it's the collisions times the chance of its likeliest reaction that leaves its central atom there. It has a range where a product can fall back or carry that atom off, or where the whole molecule, if it ignored its neighbours, would fill most sites but leaves within a second, as the further step that uses that state up takes a second or no time. Where r²SCAN+rVV10 has a by-product leave within that second, its calculated exit is the further step, and gives no range. By our own criterion the inhibitor stays where a lone molecule takes the layer's form within 100 s at 100 Pa, and then can't return to the gas within a second. A form that loses an H to a metal, or an acidic one to a bare metallic nitride's N or a metal's adsorbed O (whose hop to the metal is assumed), stays instead unless it's over 0.2 eV uphill in free energy, with that H adsorbed or gone as H₂ at 0.1 Pa, and always where we lack the H's energy. The layer is then taken to be complete, unless heat removes one of its molecules, or takes one over the top of a scission on a metal (other than a β hydrogen's), within a second, which may only thin it, and the precursor then has no rate. Nor has it where a form that wouldn't last crosses such a top, or loses one of two fragments other than H, sooner than it returns to the gas. Otherwise, where no form stays the surface is taken to be clean, though a few molecules may still break there, and where only another form does, whose layer wasn't calculated, the precursor has no rate. A layer is full by our own cut-off on what a further molecule gains, and a missing molecule's site is as it was before the inhibitor came. Further bonds, cross-links and reactions of a molecule's leftover ligands are left out, and only a few sorts of loss were searched. A form that has given off a by-product is assumed not to return, though on a hydroxylated oxide it might, by taking a neighbouring OH's proton.", "the_inhibitor's_fate": {"Cu(111)": {"note": "These leave out its decomposition, which has no calculated rate.", "r²SCAN+rVV10": ["stays unless it decomposes", "stays unless it decomposes", "stays unless it decomposes"], "rev-vdW-DF2": ["stays unless it decomposes", "stays unless it decomposes", "stays unless it decomposes"], "optB88-vdW": ["stays unless it decomposes", "stays unless it decomposes", "stays unless it decomposes"]}, "HfO₂": {"r²SCAN+rVV10": ["has no known fate (its layer's energies and a lone molecule's disagree)", "has no known fate (its layer's energies and a lone molecule's disagree)", "thins or decomposes"], "rev-vdW-DF2": ["has no known fate (its layer's energies and a lone molecule's disagree)", "has no known fate (its layer's energies and a lone molecule's disagree)", "thins or decomposes"], "optB88-vdW": ["has no known fate (its layer's energies and a lone molecule's disagree)", "has no known fate (its layer's energies and a lone molecule's disagree)", "thins or decomposes"], "HSE06-D3(BJ)": ["stays in another form", "has no known fate (its layer's energies and a lone molecule's disagree)", "thins or decomposes"], "ωB97M-V": ["has no known fate (its layer's energies and a lone molecule's disagree)", "has no known fate (its layer's energies and a lone molecule's disagree)", "thins or decomposes"]}}, "log10_of_the_precursor's_uptake_on_Cu(111)_over_that_on_HfO₂": {"without the inhibitor": {"r²SCAN+rVV10": ["-3.0 to 0.0", "-5.5 to 0.0", "-7.2 to 0.0"], "rev-vdW-DF2": ["-8.8 to 0.0", "-10.2 to 0.0", "-11.1 to -0.1"], "optB88-vdW": ["-8.1 to 0.0", "-9.6 to 0.0", "-10.6 to 0.0"], "spread": [5.8, 4.7, 3.9]}}, "at_250_C": {"the inhibitor": "By r²SCAN+rVV10, on Cu(111) the inhibitor stays unless it decomposes, and on HfO₂ it has no known fate (its layer's energies and a lone molecule's disagree). On Cu(111) the layer's form lasts only if the H that it loses is carried off. On Cu(111) H₂O removes a better-held molecule of the layer in about 10^0 s (C₆H₄N₃* + H₂O → benzotriazole + OH*, +0.8 eV). What that leaves can differ from the calculated gap. On Cu(111) no rate is given for the layer's loss by heat. On HfO₂ the inhibitor would react in about 10^2.6 s, so a longer dose or a slightly lower barrier would leave some of it.", "without the inhibitor": "By r²SCAN+rVV10, on Cu(111) the precursor is taken up by reacting (HfCl₄ → HfCl₃* + Cl*), at about 10^-1 s⁻¹, or at about 10^4 s⁻¹ if that product, which can fall back, is used up at once. On HfO₂ the precursor binds by 2.8 eV and stays, and is assumed to be taken up at every collision, which is an upper limit, as any barrier on its way in is left out. Its calculated uptake is left undecided between the two by all 3 methods."}}}